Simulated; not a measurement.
{"formula": "Sc2RuSi2", "space_group": "C2/m", "property": "surface energy and work function", "of": {"face": "(0 1 0)", "termination": "Sc2RuSi2, with Sc2RuSi2 at 2.04 Å beneath it as cut"}, "method": {"name": "r²SCAN on a slab", "program": "dft", "known_error": "In our r²SCAN tests, work functions were 0.2 eV too low on average and up to 0.7 (37 faces of 16 crystals), and five elements' mean surface energies within 21% of measurement; compounds' are untested."}, "notes": ["The surface stress is rough: in our test on one face of a metal, it went from 0.8 to 1.9 N/m with the mesh and the thickness.", "The cut breaks 23.7 Sc–Si (2.77 to 2.92 Å), 9.5 Sc–Ru (2.98 to 3.08 Å), 7.1 Sc–Sc (3.49 to 3.58 Å), 4.7 Ru–Si (2.34 Å) and 2.4 Ru–Ru (3.06 Å) bonds per nm², for the two new faces together.", "The slab is bare and stoichiometric. A learned potential (PET-OMat) chose its cut and starting positions, from which r²SCAN relaxed it. A reconstruction may have been missed, and no other thickness was tried."], "structure": {"cell": {"a": 10.064, "b": 4.072, "c": 9.494, "beta": 118.15}, "sites": [["Sc", "4i", 0.0038, 0, 0.1759], ["Sc", "4i", 0.1824, 0, 0.6081], ["Ru", "4i", 0.27, 0, 0.129], ["Si", "4i", 0.36, 0, 0.9358], ["Si", "4i", 0.4889, 0, 0.622]], "relaxed_in": "r²SCAN", "starting_structure": "a calculated one from the Materials Project", "slab": {"atoms": 60, "thickness_A": 12.2, "surface_cell": {"a": 9.49, "b": 10.06, "gamma": 61.9}}}, "values": {"surface_energy_J_per_m2": 2.15, "work_function_eV": 4.11, "tensile_surface_stress_averaged_over_directions_N_per_m": 1.3, "outer_atoms_move_out_from_slab_middle_A": {"Sc": {"least": -0.25, "greatest": -0.1}, "Ru": -0.08, "Si": {"least": -0.09, "greatest": 0.11}}}, "ground_state": {"method": "r²SCAN", "program": "dft", "energy_above_hull_meV_per_atom": 2, "magnetic_order": "none"}, "run_times": {"this_property": ["The learned potential PET-OMat, first guess at the structure, which DFT may not use (10 atoms): 10 s on 4 vCPUs (Intel Xeon).", "The learned potential PET-OMat, screening and relaxations of candidate slabs, 3 runs (at most 112 atoms): from 25 s (1 face) to 3.1 min (15 faces) on 16 vCPUs (Intel Xeon), summing to 4.0 min.", "r²SCAN relaxation in a fixed cell, 3 runs (cell with vacuum): from 19 s (20 atoms, 81 k-points, 6 steps) to 82 s (60 atoms, 16 k-points, 5 steps) on 16 vCPUs (AMD EPYC), summing to 2.6 min.", "r²SCAN single point, 6 runs: from 25 s (20 atoms, 196 k-points, cell with vacuum) to 62 s (60 atoms, 36 k-points, cell with vacuum) on 16 vCPUs (AMD EPYC), summing to 4.4 min.", "Together these used 2.9 vCPU-hours.", "These runs were for 3 cuts of its faces together."]}}